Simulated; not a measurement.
{"formula": "Ce3UN6", "space_group": "R-3", "property": "band gap", "method": {"name": "HSE06, without phonons or spin–orbit coupling, but for the values that name the coupling", "program": "dft", "known_error": "In our three tests on gaps that end in an empty f level, HSE06 without spin–orbit coupling lay 0 to 1.1 eV above the measured optical gap."}, "notes": ["The change that spin–orbit coupling makes to the gap is from HSE06 made self-consistent with it.", "Coordinates of k are in the reciprocal axes of the conventional cell.", "The remaining notes are on the crystal's structure and ground state.", "In our tests against measurement, r²SCAN bound U₂N₃ too strongly, by 0.12 to 0.15 eV per atom, though it had UN's formation energy right."], "structure": {"cell": {"a": 9.811, "c": 11.572}, "sites": [["Ce", "18f", 0.036, 0.2658, 0.2133], ["U", "3a", 0, 0, 0], ["U", "3b", 0, 0, 0.5], ["N", "18f", 0.0271, 0.1811, 0.8783], ["N", "18f", 0.0363, 0.2111, 0.4091]], "relaxed_in": "r²SCAN", "starting_structure": "a calculated one from the Alexandria database"}, "values": {"band_gap_eV": 2.47, "gap_type": "indirect", "valence_top_at": "zone-boundary point k = (0.5, 0.5, 0)", "conduction_bottom_at": "Γ", "least_direct_gap_eV": 2.51, "least_direct_gap_at": "zone-boundary point k = (0.5, 0.5, 0)", "band_gap_with_spin_orbit_eV": 2.39, "gap_type_with_spin_orbit": "direct, or nearly so", "least_direct_gap_with_spin_orbit_eV": 2.39}, "ground_state": {"method": "r²SCAN", "program": "dft", "energy_above_hull_meV_per_atom": 0, "band_gap_eV": 1.46, "band_gap_with_spin_orbit_eV": 1.28, "magnetic_order": "none"}, "run_times": {"this_property": ["HSE06 single point with band energies, 2 runs (20 atoms): 72 s (3×3×3 k-mesh, bands at 1 k-point) and 6.2 min (54 k-points, bands at 4 k-points) on 16 vCPUs (Intel Xeon).", "HSE06+SOC single point with band energies (20 atoms, 3×3×3 k-mesh, bands at 1 k-point): 13 min on 16 vCPUs (Intel Xeon).", "Together these used 5.4 vCPU-hours."]}}